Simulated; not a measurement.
{"formula": "PdSc3O6", "space_group": "R-3", "property": "band gap and magnetic moments under pressure", "method": {"name": "r²SCAN, from cells of slightly less and more volume with the shape and atoms relaxed, at 0 K", "program": "dft", "known_error": "In our tests of r²SCAN on nine mostly stiff crystals without moments, the gap's dE/d ln V was on average 1.0 eV from the measured one and its dE/dP 7 meV per GPa, though a soft crystal's error per GPa can be many times that, and those tests say nothing of a magnet's slopes."}, "notes": ["The remaining notes are on the crystal's structure and ground state.", "r²SCAN can choose the wrong magnetic order, or give one to a crystal that really has none."], "caution": "The crystal's structure or ground state is in some doubt; see the notes after the results.", "values": {"gap_slope_with_pressure_meV_per_GPa": -9.4, "gap_slope_with_log_volume_eV": 1.66, "least_direct_gap_slope_with_log_volume_eV": 1.98, "log_moment_slope_with_log_volume": 0.11, "hydrostatic_bulk_modulus_GPa": 176}, "structure": {"cell": {"a": 8.926, "c": 10.375}, "sites": [["Pd", "3a", 0, 0, 0], ["Pd", "3b", 0, 0, 0.5], ["Sc", "18f", 0.0453, 0.2681, 0.2072], ["O", "18f", 0.0229, 0.2323, 0.4012], ["O", "18f", 0.0301, 0.1833, 0.8747]], "relaxed_in": "r²SCAN", "starting_structure": "a calculated one from the Alexandria database"}, "ground_state": {"method": "r²SCAN", "program": "dft", "energy_above_hull_meV_per_atom": 71, "band_gap_eV": 1.27, "magnetic_order": "antiferromagnetic"}, "notes_on_the_results": {"notes": ["With 2% less and more volume (steps of 0.02 in ln V), and the shape and atoms relaxed, in the same magnetic order, the pressure changes by +3.67 and −3.37 GPa, which is a bulk modulus of 176 GPa. Each 1% of volume changes a by 0.40% and c by 0.21%.", "The r²SCAN gap changes by −32 meV when squeezed and by +35 meV when stretched, so dE/d ln V is 1.66 eV and dE/dP is −9.4 meV per GPa.", "The least direct gap changes by −38 meV when squeezed and by +41 meV when stretched, so its dE/d ln V is 1.98 eV and its dE/dP is −11.3 meV per GPa.", "The integral of the spin density's size, which is 0.11 μB per atom, changes by −0.22% when squeezed and by +0.22% when stretched, so d ln m/d ln V is 0.11.", "The remaining notes are on the crystal's structure and ground state.", "Without a U, the gap in r²SCAN of a compound with moments on an open d shell can be several times too narrow."]}, "run_times": {"this_property": ["r²SCAN relaxation in a fixed cell, 5 runs (40 atoms, 98 k-points, spin-polarised): from 30 s (1 step) to 3.9 min (7 steps) on 16 vCPUs, summing to 7.5 min.", "r²SCAN single point with band energies, 3 runs (40 atoms, 98 k-points, bands at 31 k-points, spin-polarised): 34 to 58 s each on 16 vCPUs, summing to 2.1 min.", "Together these used 2.6 vCPU-hours."]}}